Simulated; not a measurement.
{"formula": "BaFe12O19", "space_group": "P6_3/mmc", "property": "the paramagnet's gap, local moments and mass enhancement, from its d electrons' repulsion", "method": {"name": "DFT+DMFT, starting from the crystal as relaxed in r²SCAN+U (U = 2.5 eV on Fe)", "program": "w2dynamics 1.1.5; Quantum ESPRESSO 7.5; TRIQS 4.0.2", "settings": {"double_counting": "following", "bands": "pbesol", "kelvin": 600, "anion_u": true}, "run_in": "PBEsol+DMFT at 600 K", "by_quantity": ["band gap: PBEsol+DMFT at 600 K, paramagnetic"], "in_general": "Dynamical mean-field theory solves open d shells' density–density repulsion by quantum Monte Carlo, without magnetic order, spin–orbit coupling or correlations between atoms. It starts from DFT, with a fixed U lowering anions' p levels. U is from linear response (±0.5 eV), and J 70% of the atom's. Gaps are mostly within 1 eV of measurement (Fe₂O₃'s is nearly doubled), γ within about threefold. Some Mott insulators stay metallic. This calculation starts from PBEsol's bands. In our tests its gaps on r²SCAN's and PBEsol's bands differed by up to about 0.8 eV, either way. On r²SCAN's its γ was lower in 9 of 10 metals, typically by 15%, and so further below measurement in 8. On r²SCAN's bands over a third of the high-spin oxides of Mn, Fe and Co didn't settle, and so got no values. On PBEsol's, the fluoride MnF₂'s gap is 2 to 4 eV too narrow. Quantum ESPRESSO gives the bands and U. TRIQS gives the orbitals and lattice sums, and w2dynamics the Monte Carlo, which TRIQS repeats. Our own scripts run the loop, fit the self-energy, and derive gaps, masses and γ.", "caveats": ["A broad band may give none, though it holds many states. The gap is found from a self-energy that is continued from imaginary frequencies, so gaps that differ by under about 0.4 eV may differ only by noise.", "Hund's coupling, the double counting and the use of a U on anions were chosen here to suit measured gaps, masses and heat capacities, perhaps including this crystal's."]}, "structure": {"cell": {"a": 5.912, "c": 23.184}, "sites": [["Ba", "2c", "1/3", "2/3", 0.25], ["Fe", "2a", 0, 0, 0], ["Fe", "2b", 0, 0, 0.25], ["Fe", "4f", "1/3", "2/3", 0.5273], ["Fe", "4f", "1/3", "2/3", 0.6904], ["Fe", "12k", 0.1686, 0.3372, 0.1083], ["O", "4e", 0, 0, 0.1514], ["O", "4f", "1/3", "2/3", 0.0548], ["O", "6h", 0.818, 0.636, 0.25], ["O", "12k", 0.1566, 0.3132, 0.5521], ["O", "12k", 0.4977, -0.0046, 0.1494]], "relaxed_in": "r²SCAN+U (U = 2.5 eV on Fe)", "starting_structure": "a measured one from the Crystallography Open Database"}, "values": {"paramagnet's_state_by_DMFT_(insulator_semimetal_bad_metal_damped_metal_or_Fermi_liquid)": "insulator", "paramagnet's_gap_by_DMFT_in_eV": 3.6, "magnetic_ions'_share_of_the_states_at_the_poorer_edge_of_the_gap_by_DMFT_taken_as_0_if_there_is_no_gap_or_a_wide_band_sets_it_in_%": 41, "mass_enhancement_by_DMFT": null, "electronic_heat_capacity_coefficient_γ_by_DMFT_per_formula_unit_in_mJ/(mol_K²)": null, "paramagnet's_largest_lasting_local_moment_along_one_axis_by_DMFT_in_μB": 4.7, "largest_instantaneous_local_moment_along_one_axis_by_DMFT_in_μB": 4.74}, "notes_on_the_results": {"notes": ["DFT+DMFT of the paramagnet at 600 K, by w2dynamics and TRIQS on Quantum ESPRESSO's PBEsol bands without spin. The p levels are lowered by a fixed U, from linear response in other compounds: 8 eV on O. The d shells have U from linear response and J at 70% of the free atom's: 7.2 and 0.82 eV for Fe1; 7.2 and 0.82 eV for Fe2; 7.2 and 0.82 eV for Fe3; 7.2 and 0.82 eV for Fe4; 7.2 and 0.82 eV for Fe5. The response gave no sound U here, within the time allowed, for Fe1, Fe2, Fe3, Fe4 and Fe5, so the one above is what it usually gives that element in such crystals.", "The paramagnet is an insulator, with a gap of 3.6 eV, where the bands have none. In their nearest 0.5 eV, the main bodies of states are 4% Fe1 d, 1% Fe2 d, 1% Fe3 d, 10% Fe4 d and 25% Fe5 d on the filled side and 7% Fe1 d, 12% Fe2 d, 23% Fe3 d, 19% Fe4 d and 36% Fe5 d on the empty one.", "Fe1's d shell holds 5.28 electrons with its share of the bonds (6.16 in the bands), and that number fluctuates by ±0.49. Electrons in each orbital, lowest level first (x lies along a, and z at right angles to a and b): t₂g (dz²) 1.03; t₂g 1.03 × 2; eg 1.10 × 2.", "Fe1's moment is 4.74 μB at any instant, as a root mean square along one axis, and 4.71 μB of that lasts rather than being screened. Its d states peak at about −4.6, −2.4 and +2.3 eV from the middle of the gap.", "Fe2's d shell holds 5.31 electrons with its share of the bonds (6.19 in the bands), and that number fluctuates by ±0.52. Electrons in each orbital, lowest level first (x lies along a, and z at right angles to a and b): dxz and dyz 1.03 × 2; dx²−y² and dxy 1.09 × 2; dz² 1.07.", "Fe2's moment is 4.69 μB at any instant, as a root mean square along one axis, and 4.66 μB of that lasts rather than being screened. Its d states peak at about −3.0 and +2.1 eV from the middle of the gap.", "Fe3's d shell holds 5.28 electrons with its share of the bonds (6.15 in the bands), and that number fluctuates by ±0.50. Electrons in each orbital, lowest level first (x lies along a, and z at right angles to a and b): e 1.03 × 2; t₂ 1.07 × 2; t₂ (dz²) 1.07.", "Fe3's moment is 4.73 μB at any instant, as a root mean square along one axis, and 4.70 μB of that lasts rather than being screened. Its d states peak at about −3.3 and +2.3 eV from the middle of the gap.", "Fe4's d shell holds 5.30 electrons with its share of the bonds (6.12 in the bands), and that number fluctuates by ±0.51. Electrons in each orbital, lowest level first (x lies along a, and z at right angles to a and b): t₂g 1.03 × 2; t₂g (dz²) 1.03; eg 1.10 × 2.", "Fe4's moment is 4.71 μB at any instant, as a root mean square along one axis, and 4.69 μB of that lasts rather than being screened. Its d states peak at about −4.2, −2.0, +2.2 and +2.9 eV from the middle of the gap.", "Fe5's d shell holds 5.29 electrons with its share of the bonds (6.16 in the bands), and that number fluctuates by ±0.50. Electrons in each orbital, lowest level first: t₂g 1.03; t₂g 1.03; t₂g 1.03; eg 1.10; eg 1.09.", "Fe5's moment is 4.73 μB at any instant, as a root mean square along one axis, and 4.70 μB of that lasts rather than being screened. Its d states peak at about −4.4, −2.4, +2.3 and +2.9 eV from the middle of the gap. Peaks that lie over 1 eV away are rough, and may merge. A broad band may give none, though it holds many states. The gap is found from a self-energy that is continued from imaginary frequencies, so gaps that differ by under about 0.4 eV may differ only by noise."]}, "run_times": {"this_calculation": ["Quantum ESPRESSO, DFPT@PBEsol linear-response Hubbard U with its ground state, unfinished (64 atoms, 5 perturbed atoms, coarse k- and q-meshes): 14 h on 16 vCPUs (AMD EPYC)."]}}